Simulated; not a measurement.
{"formula": "Ru2VGe", "space_group": "Fm-3m", "property": "magnetocrystalline anisotropy and orbital moments", "method": {"name": "r²SCAN with spin–orbit coupling, by second variation with a local stand-in for r²SCAN's exchange–correlation kernel in the spins' response", "program": "dft", "known_error": "We haven't tested its orbital moments against measurements."}, "notes": ["Orbital moments are means over a site's atoms, within atomic spheres, in second variation, and positive where parallel to the atom's spin.", "The finest k-mesh has 729 points, with 43 empty bands and a smearing of 0.1 eV.", "The remaining notes are on the crystal's structure and ground state.", "r²SCAN can give a metal moments that are too large, or that the real one lacks, and can choose the wrong order."], "caution": "The crystal's structure or ground state is in some doubt; see the notes after the results.", "values": {"anisotropy_constant_MJ_per_m3": null, "spin_magnetisation_T": 0.22, "orbital_moments_μB": {"spins along a": {"Ru": 0.008, "V": -0.009}}}, "structure": {"cell": {"a": 5.983}, "sites": [["Ru", "8c", 0.25, 0.25, 0.25], ["V", "4a", 0, 0, 0], ["Ge", "4b", 0.5, 0.5, 0.5]], "relaxed_in": "r²SCAN", "starting_structure": "a calculated one from the Materials Project"}, "ground_state": {"method": "r²SCAN", "program": "dft", "energy_above_hull_meV_per_atom": 0, "magnetic_order": "ferromagnetic", "kind_of_order_is_decided_in_this_method": false}, "notes_on_the_results": {"notes": ["Spin–orbit coupling is added to the collinear state by second variation. In r²SCAN the spin moments within atomic spheres are Ru −0.08, V 1.05 μB.", "The crystal and its order are cubic, so to second order in the coupling no direction is favoured. The fourth-order constant that is left isn't calculated. In a metal it is usually some hundredths of a MJ/m³, but can be much more where an atom has a large orbital moment.", "The remaining notes are on the crystal's structure and ground state.", "The magnetic order is undecided, since the lowest states are too close to rank with confidence."]}, "run_times": {"this_property": ["r²SCAN single point with force-theorem magnetic anisotropy (4 atoms, 9×9×9 k-mesh, spin-polarised): 17 s on 4 vCPUs (AMD EPYC)."]}}